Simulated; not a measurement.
{"series": "dissociative adsorption, as the crystal changes (reaction: PH₃(g) → PH₂* + H*; face: (001)-2×1; cover of the other sites: H; site: the two atoms of one dimer)", "what_changes": "the crystal", "about": "These values are gathered from the members' own records, and the series may have further members that aren't given here. A pair of members is compared in the methods that have both. The methods disagree on it if two put it in opposite orders, each by more than any stated margin, and it's otherwise too close to tell if one is within that margin. Signs are counted likewise. A percentage is null where the mean size is within the margin. Agreement between methods doesn't show that they're right.", "quantities": [{"quantity": "the barrier from the lowest earlier minimum on the surface to the saddle, in eV", "methods_and_checks": [{"for": ["3C-SiC, at the two atoms of one dimer (bare Si and bare Si)"], "about": "Plane-wave PAW DFT on slabs in the DFT code, with no zero-point terms. A learned potential proposed the structures, r²SCAN+rVV10 converged them, and any other method is a single point on those. This sort of step missed our check against measurements. Against 3 measured activation energies of hydrides' and HCl's sticking on Si(001) and Ge(001), with zero-point terms added and the lowest of our mechanisms for each, r²SCAN+rVV10 was off by 0.33 eV on average (98% of their mean size), and too low in each. On the same structures the error was 0.26 eV (77%) in HSE06-D3(BJ), 0.21 eV (62%) in rev-vdW-DF2, 0.19 eV (57%) in RPBE. An apparent activation energy of sticking is only a rough measure of the saddle's energy from the gas. RPBE has no dispersion term, so can put a state that dispersion binds, as it does a large adsorbed molecule, far too high. The methods' agreement is therefore also counted without it."}, {"for": ["Ge, at the two atoms of one dimer (bare Ge and bare Ge)", "Si, at the two atoms of one dimer (bare Si and bare Si)", "diamond, at the two atoms of one dimer (bare C and bare C)"], "about": "Plane-wave PAW DFT on slabs in the DFT code, with no zero-point terms. A learned potential proposed the structures, r²SCAN+rVV10 converged them, and any other method is a single point on those. This sort of step missed our check against measurements. Against 3 measured activation energies of hydrides' and HCl's sticking on Si(001) and Ge(001), with zero-point terms added and the lowest of our mechanisms for each, r²SCAN+rVV10 was off by 0.33 eV on average (98% of their mean size), and too low in each. On the same structures the error was 0.26 eV (77%) in HSE06-D3(BJ), 0.21 eV (62%) in rev-vdW-DF2, 0.19 eV (57%) in RPBE. An apparent activation energy of sticking is only a rough measure of the saddle's energy from the gas. RPBE has no dispersion term, so can put a state that dispersion binds, as it does a large adsorbed molecule, far too high. The methods' agreement is therefore also counted without it. A value “on a cluster” is a hybrid's on the slab, corrected to the named method on a cluster that is cut from it, and so isn't independent of that hybrid's."}], "members": [{"member": "3C-SiC, at the two atoms of one dimer (bare Si and bare Si)", "r²SCAN+rVV10": 0.4, "HSE06-D3(BJ)": 0.45, "rev-vdW-DF2": 0.39, "RPBE": 0.39}, {"member": "Ge, at the two atoms of one dimer (bare Ge and bare Ge)", "r²SCAN+rVV10": 0.76, "HSE06-D3(BJ)": 0.86, "rev-vdW-DF2": 0.83, "RPBE": 0.82, "ωB97M-V on a cluster": 1.12}, {"member": "Si, at the two atoms of one dimer (bare Si and bare Si)", "r²SCAN+rVV10": 0.58, "CCSD(T) on a cluster": 0.77, "HSE06-D3(BJ)": 0.64, "rev-vdW-DF2": 0.58, "RPBE": 0.56, "ωB97M-V on a cluster": 0.87}, {"member": "diamond, at the two atoms of one dimer (bare C and bare C)", "note": "Its own record lists a doubt.", "r²SCAN+rVV10": 0.24, "HSE06-D3(BJ)": 0.34, "rev-vdW-DF2": 0.28, "RPBE": 0.41}], "agreement": {"margin": 0.03, "all methods but RPBE and ωB97M-V on a cluster and CCSD(T) on a cluster": {"on_each_member's_sign": {"agree": 4, "disagree": 0}, "on_each_pair's_order": {"agree": 6, "disagree": 0}}, "all methods": {"on_each_member's_sign": {"agree": 4, "disagree": 0}, "on_each_pair's_order": {"agree": 5, "disagree": 0, "too_close_to_tell": 1}}, "HSE06-D3(BJ) against r²SCAN+rVV10": {"on_each_member's_sign": {"agree": 4, "disagree": 0}, "on_each_pair's_order": {"agree": 6, "disagree": 0}, "mean_difference": 0.0775, "mean_absolute_difference_as_percent_of_the_mean_size": 15.7, "mean_absolute_difference_in_changes_between_members_as_percent_of_their_mean_size": 10.9}, "rev-vdW-DF2 against r²SCAN+rVV10": {"on_each_member's_sign": {"agree": 4, "disagree": 0}, "on_each_pair's_order": {"agree": 6, "disagree": 0}, "mean_difference": 0.025, "mean_absolute_difference_as_percent_of_the_mean_size": 6.1, "mean_absolute_difference_in_changes_between_members_as_percent_of_their_mean_size": 16.1}, "RPBE against r²SCAN+rVV10": {"on_each_member's_sign": {"agree": 4, "disagree": 0}, "on_each_pair's_order": {"agree": 5, "disagree": 0, "too_close_to_tell": 1}, "mean_difference": 0.05, "mean_absolute_difference_as_percent_of_the_mean_size": 13.1, "mean_absolute_difference_in_changes_between_members_as_percent_of_their_mean_size": 36.8}, "ωB97M-V on a cluster against r²SCAN+rVV10": {"on_each_member's_sign": {"agree": 2, "disagree": 0}, "on_each_pair's_order": {"agree": 1, "disagree": 0}, "mean_difference": 0.325, "mean_absolute_difference_as_percent_of_the_mean_size": 48.5, "mean_absolute_difference_in_changes_between_members_as_percent_of_their_mean_size": 38.9}}}, {"quantity": "the largest rise on the whole way from the reactants to the products, any desorption included, in eV", "methods_and_checks": [{"for": ["3C-SiC, at the two atoms of one dimer (bare Si and bare Si)"], "about": "Plane-wave PAW DFT on slabs in the DFT code, with no zero-point terms. A learned potential proposed the structures, r²SCAN+rVV10 converged them, and any other method is a single point on those. This sort of step missed our check against measurements. Against 3 measured activation energies of hydrides' and HCl's sticking on Si(001) and Ge(001), with zero-point terms added and the lowest of our mechanisms for each, r²SCAN+rVV10 was off by 0.33 eV on average (98% of their mean size), and too low in each. On the same structures the error was 0.26 eV (77%) in HSE06-D3(BJ), 0.21 eV (62%) in rev-vdW-DF2, 0.19 eV (57%) in RPBE. An apparent activation energy of sticking is only a rough measure of the saddle's energy from the gas. RPBE has no dispersion term, so can put a state that dispersion binds, as it does a large adsorbed molecule, far too high. The methods' agreement is therefore also counted without it."}, {"for": ["Ge, at the two atoms of one dimer (bare Ge and bare Ge)", "Si, at the two atoms of one dimer (bare Si and bare Si)", "diamond, at the two atoms of one dimer (bare C and bare C)"], "about": "Plane-wave PAW DFT on slabs in the DFT code, with no zero-point terms. A learned potential proposed the structures, r²SCAN+rVV10 converged them, and any other method is a single point on those. This sort of step missed our check against measurements. Against 3 measured activation energies of hydrides' and HCl's sticking on Si(001) and Ge(001), with zero-point terms added and the lowest of our mechanisms for each, r²SCAN+rVV10 was off by 0.33 eV on average (98% of their mean size), and too low in each. On the same structures the error was 0.26 eV (77%) in HSE06-D3(BJ), 0.21 eV (62%) in rev-vdW-DF2, 0.19 eV (57%) in RPBE. An apparent activation energy of sticking is only a rough measure of the saddle's energy from the gas. RPBE has no dispersion term, so can put a state that dispersion binds, as it does a large adsorbed molecule, far too high. The methods' agreement is therefore also counted without it. A value “on a cluster” is a hybrid's on the slab, corrected to the named method on a cluster that is cut from it, and so isn't independent of that hybrid's."}], "members": [{"member": "3C-SiC, at the two atoms of one dimer (bare Si and bare Si)", "r²SCAN+rVV10": 0.4, "HSE06-D3(BJ)": 0.45, "rev-vdW-DF2": 0.39, "RPBE": 0.39}, {"member": "Ge, at the two atoms of one dimer (bare Ge and bare Ge)", "r²SCAN+rVV10": 0.76, "HSE06-D3(BJ)": 0.86, "rev-vdW-DF2": 0.83, "RPBE": 0.82, "ωB97M-V on a cluster": 1.12}, {"member": "Si, at the two atoms of one dimer (bare Si and bare Si)", "r²SCAN+rVV10": 0.58, "CCSD(T) on a cluster": 0.77, "HSE06-D3(BJ)": 0.64, "rev-vdW-DF2": 0.58, "RPBE": 0.56, "ωB97M-V on a cluster": 0.87}, {"member": "diamond, at the two atoms of one dimer (bare C and bare C)", "note": "Its own record lists a doubt.", "r²SCAN+rVV10": 0.24, "HSE06-D3(BJ)": 0.34, "rev-vdW-DF2": 0.28, "RPBE": 0.51}], "agreement": {"margin": 0.03, "all methods but RPBE and ωB97M-V on a cluster and CCSD(T) on a cluster": {"on_each_member's_sign": {"agree": 4, "disagree": 0}, "on_each_pair's_order": {"agree": 6, "disagree": 0}}, "all methods": {"on_each_member's_sign": {"agree": 4, "disagree": 0}, "on_each_pair's_order": {"agree": 5, "disagree": 1}}, "HSE06-D3(BJ) against r²SCAN+rVV10": {"on_each_member's_sign": {"agree": 4, "disagree": 0}, "on_each_pair's_order": {"agree": 6, "disagree": 0}, "mean_difference": 0.0775, "mean_absolute_difference_as_percent_of_the_mean_size": 15.7, "mean_absolute_difference_in_changes_between_members_as_percent_of_their_mean_size": 10.9}, "rev-vdW-DF2 against r²SCAN+rVV10": {"on_each_member's_sign": {"agree": 4, "disagree": 0}, "on_each_pair's_order": {"agree": 6, "disagree": 0}, "mean_difference": 0.025, "mean_absolute_difference_as_percent_of_the_mean_size": 6.1, "mean_absolute_difference_in_changes_between_members_as_percent_of_their_mean_size": 16.1}, "RPBE against r²SCAN+rVV10": {"on_each_member's_sign": {"agree": 4, "disagree": 0}, "on_each_pair's_order": {"agree": 5, "disagree": 1}, "mean_difference": 0.075, "mean_absolute_difference_as_percent_of_the_mean_size": 18.2, "mean_absolute_difference_in_changes_between_members_as_percent_of_their_mean_size": 54.0}, "ωB97M-V on a cluster against r²SCAN+rVV10": {"on_each_member's_sign": {"agree": 2, "disagree": 0}, "on_each_pair's_order": {"agree": 1, "disagree": 0}, "mean_difference": 0.325, "mean_absolute_difference_as_percent_of_the_mean_size": 48.5, "mean_absolute_difference_in_changes_between_members_as_percent_of_their_mean_size": 38.9}}}, {"quantity": "the saddle's energy from the gas, in eV", "methods_and_checks": [{"for": ["3C-SiC, at the two atoms of one dimer (bare Si and bare Si)"], "about": "Plane-wave PAW DFT on slabs in the DFT code, with no zero-point terms. A learned potential proposed the structures, r²SCAN+rVV10 converged them, and any other method is a single point on those. This sort of step missed our check against measurements. Against 3 measured activation energies of hydrides' and HCl's sticking on Si(001) and Ge(001), with zero-point terms added and the lowest of our mechanisms for each, r²SCAN+rVV10 was off by 0.33 eV on average (98% of their mean size), and too low in each. On the same structures the error was 0.26 eV (77%) in HSE06-D3(BJ), 0.21 eV (62%) in rev-vdW-DF2, 0.19 eV (57%) in RPBE. An apparent activation energy of sticking is only a rough measure of the saddle's energy from the gas. RPBE has no dispersion term, so can put a state that dispersion binds, as it does a large adsorbed molecule, far too high. The methods' agreement is therefore also counted without it."}, {"for": ["Ge, at the two atoms of one dimer (bare Ge and bare Ge)", "Si, at the two atoms of one dimer (bare Si and bare Si)", "diamond, at the two atoms of one dimer (bare C and bare C)"], "about": "Plane-wave PAW DFT on slabs in the DFT code, with no zero-point terms. A learned potential proposed the structures, r²SCAN+rVV10 converged them, and any other method is a single point on those. This sort of step missed our check against measurements. Against 3 measured activation energies of hydrides' and HCl's sticking on Si(001) and Ge(001), with zero-point terms added and the lowest of our mechanisms for each, r²SCAN+rVV10 was off by 0.33 eV on average (98% of their mean size), and too low in each. On the same structures the error was 0.26 eV (77%) in HSE06-D3(BJ), 0.21 eV (62%) in rev-vdW-DF2, 0.19 eV (57%) in RPBE. An apparent activation energy of sticking is only a rough measure of the saddle's energy from the gas. RPBE has no dispersion term, so can put a state that dispersion binds, as it does a large adsorbed molecule, far too high. The methods' agreement is therefore also counted without it. A value “on a cluster” is a hybrid's on the slab, corrected to the named method on a cluster that is cut from it, and so isn't independent of that hybrid's."}], "members": [{"member": "3C-SiC, at the two atoms of one dimer (bare Si and bare Si)", "r²SCAN+rVV10": -0.79, "HSE06-D3(BJ)": -0.94, "rev-vdW-DF2": -0.63, "RPBE": -0.1}, {"member": "Ge, at the two atoms of one dimer (bare Ge and bare Ge)", "r²SCAN+rVV10": -0.2, "HSE06-D3(BJ)": -0.21, "rev-vdW-DF2": 0.02, "RPBE": 0.4, "ωB97M-V on a cluster": 0.14}, {"member": "Si, at the two atoms of one dimer (bare Si and bare Si)", "r²SCAN+rVV10": -0.51, "CCSD(T) on a cluster": -0.26, "HSE06-D3(BJ)": -0.59, "rev-vdW-DF2": -0.41, "RPBE": -0.02, "ωB97M-V on a cluster": -0.23}, {"member": "diamond, at the two atoms of one dimer (bare C and bare C)", "note": "Its own record lists a doubt.", "r²SCAN+rVV10": 0.01, "HSE06-D3(BJ)": 0.06, "rev-vdW-DF2": 0.06, "RPBE": 0.51}], "agreement": {"margin": 0.03, "all methods but RPBE and ωB97M-V on a cluster and CCSD(T) on a cluster": {"on_each_member's_sign": {"agree": 2, "disagree": 0, "too_close_to_tell": 2}, "on_each_pair's_order": {"agree": 6, "disagree": 0}}, "all methods": {"on_each_member's_sign": {"agree": 1, "disagree": 1, "too_close_to_tell": 2}, "on_each_pair's_order": {"agree": 6, "disagree": 0}}, "HSE06-D3(BJ) against r²SCAN+rVV10": {"on_each_member's_sign": {"agree": 3, "disagree": 0, "too_close_to_tell": 1}, "on_each_pair's_order": {"agree": 6, "disagree": 0}, "mean_difference": -0.0475, "mean_absolute_difference_as_percent_of_the_mean_size": 19.2, "mean_absolute_difference_in_changes_between_members_as_percent_of_their_mean_size": 24.7}, "rev-vdW-DF2 against r²SCAN+rVV10": {"on_each_member's_sign": {"agree": 2, "disagree": 0, "too_close_to_tell": 2}, "on_each_pair's_order": {"agree": 6, "disagree": 0}, "mean_difference": 0.133, "mean_absolute_difference_as_percent_of_the_mean_size": 35.1, "mean_absolute_difference_in_changes_between_members_as_percent_of_their_mean_size": 21.0}, "RPBE against r²SCAN+rVV10": {"on_each_member's_sign": {"agree": 1, "disagree": 1, "too_close_to_tell": 2}, "on_each_pair's_order": {"agree": 6, "disagree": 0}, "mean_difference": 0.57, "mean_absolute_difference_as_percent_of_the_mean_size": 151.0, "mean_absolute_difference_in_changes_between_members_as_percent_of_their_mean_size": 25.8}, "ωB97M-V on a cluster against r²SCAN+rVV10": {"on_each_member's_sign": {"agree": 1, "disagree": 1}, "on_each_pair's_order": {"agree": 1, "disagree": 0}, "mean_difference": 0.31, "mean_absolute_difference_as_percent_of_the_mean_size": 87.3, "mean_absolute_difference_in_changes_between_members_as_percent_of_their_mean_size": 19.4}}}, {"quantity": "the adsorption energy, in eV", "methods_and_checks": [{"for": ["3C-SiC, at the two atoms of one dimer (bare Si and bare Si)"], "about": "Plane-wave PAW DFT on slabs in the DFT code, with no zero-point terms. A learned potential proposed the structures, r²SCAN+rVV10 converged them, and any other method is a single point on those. This sort of step missed our check against measurements. Against 3 measured activation energies of hydrides' and HCl's sticking on Si(001) and Ge(001), with zero-point terms added and the lowest of our mechanisms for each, r²SCAN+rVV10 was off by 0.33 eV on average (98% of their mean size), and too low in each. On the same structures the error was 0.26 eV (77%) in HSE06-D3(BJ), 0.21 eV (62%) in rev-vdW-DF2, 0.19 eV (57%) in RPBE. An apparent activation energy of sticking is only a rough measure of the saddle's energy from the gas. RPBE has no dispersion term, so can put a state that dispersion binds, as it does a large adsorbed molecule, far too high. The methods' agreement is therefore also counted without it."}, {"for": ["Ge, at the two atoms of one dimer (bare Ge and bare Ge)", "Si, at the two atoms of one dimer (bare Si and bare Si)", "diamond, at the two atoms of one dimer (bare C and bare C)"], "about": "Plane-wave PAW DFT on slabs in the DFT code, with no zero-point terms. A learned potential proposed the structures, r²SCAN+rVV10 converged them, and any other method is a single point on those. This sort of step missed our check against measurements. Against 3 measured activation energies of hydrides' and HCl's sticking on Si(001) and Ge(001), with zero-point terms added and the lowest of our mechanisms for each, r²SCAN+rVV10 was off by 0.33 eV on average (98% of their mean size), and too low in each. On the same structures the error was 0.26 eV (77%) in HSE06-D3(BJ), 0.21 eV (62%) in rev-vdW-DF2, 0.19 eV (57%) in RPBE. An apparent activation energy of sticking is only a rough measure of the saddle's energy from the gas. RPBE has no dispersion term, so can put a state that dispersion binds, as it does a large adsorbed molecule, far too high. The methods' agreement is therefore also counted without it. A value “on a cluster” is a hybrid's on the slab, corrected to the named method on a cluster that is cut from it, and so isn't independent of that hybrid's."}], "members": [{"member": "3C-SiC, at the two atoms of one dimer (bare Si and bare Si)", "r²SCAN+rVV10": -1.19, "HSE06-D3(BJ)": -1.39, "rev-vdW-DF2": -1.02, "RPBE": -0.49}, {"member": "Ge, at the two atoms of one dimer (bare Ge and bare Ge)", "r²SCAN+rVV10": -0.96, "HSE06-D3(BJ)": -1.07, "rev-vdW-DF2": -0.81, "RPBE": -0.41, "ωB97M-V on a cluster": -0.98}, {"member": "Si, at the two atoms of one dimer (bare Si and bare Si)", "r²SCAN+rVV10": -1.09, "CCSD(T) on a cluster": -1.03, "HSE06-D3(BJ)": -1.23, "rev-vdW-DF2": -0.98, "RPBE": -0.58, "ωB97M-V on a cluster": -1.1}, {"member": "diamond, at the two atoms of one dimer (bare C and bare C)", "note": "Its own record lists a doubt.", "r²SCAN+rVV10": -0.23, "CCSD(T) on a cluster": -0.25, "HSE06-D3(BJ)": -0.27, "rev-vdW-DF2": -0.22, "RPBE": 0.09, "ωB97M-V on a cluster": -0.26}], "agreement": {"margin": 0.03, "all methods but RPBE and ωB97M-V on a cluster and CCSD(T) on a cluster": {"on_each_member's_sign": {"agree": 4, "disagree": 0}, "on_each_pair's_order": {"agree": 6, "disagree": 0}}, "all methods": {"on_each_member's_sign": {"agree": 3, "disagree": 1}, "on_each_pair's_order": {"agree": 5, "disagree": 1}}, "HSE06-D3(BJ) against r²SCAN+rVV10": {"on_each_member's_sign": {"agree": 4, "disagree": 0}, "on_each_pair's_order": {"agree": 6, "disagree": 0}, "mean_difference": -0.122, "mean_absolute_difference_as_percent_of_the_mean_size": 14.1, "mean_absolute_difference_in_changes_between_members_as_percent_of_their_mean_size": 16.9}, "rev-vdW-DF2 against r²SCAN+rVV10": {"on_each_member's_sign": {"agree": 4, "disagree": 0}, "on_each_pair's_order": {"agree": 6, "disagree": 0}, "mean_difference": 0.11, "mean_absolute_difference_as_percent_of_the_mean_size": 12.7, "mean_absolute_difference_in_changes_between_members_as_percent_of_their_mean_size": 17.3}, "RPBE against r²SCAN+rVV10": {"on_each_member's_sign": {"agree": 3, "disagree": 1}, "on_each_pair's_order": {"agree": 5, "disagree": 1}, "mean_difference": 0.52, "mean_absolute_difference_as_percent_of_the_mean_size": 59.9, "mean_absolute_difference_in_changes_between_members_as_percent_of_their_mean_size": 39.2}, "ωB97M-V on a cluster against r²SCAN+rVV10": {"on_each_member's_sign": {"agree": 3, "disagree": 0}, "on_each_pair's_order": {"agree": 3, "disagree": 0}, "mean_difference": -0.02, "mean_absolute_difference_as_percent_of_the_mean_size": 2.6, "mean_absolute_difference_in_changes_between_members_as_percent_of_their_mean_size": 2.3}, "CCSD(T) on a cluster against r²SCAN+rVV10": {"on_each_member's_sign": {"agree": 2, "disagree": 0}, "on_each_pair's_order": {"agree": 1, "disagree": 0}, "mean_difference": 0.02, "mean_absolute_difference_as_percent_of_the_mean_size": 6.1, "mean_absolute_difference_in_changes_between_members_as_percent_of_their_mean_size": 9.3}}}, {"quantity": "the reaction energy, in eV", "methods_and_checks": [{"for": ["3C-SiC, at the two atoms of one dimer (bare Si and bare Si)"], "about": "Plane-wave PAW DFT on slabs in the DFT code, with no zero-point terms. A learned potential proposed the structures, r²SCAN+rVV10 converged them, and any other method is a single point on those. This sort of step missed our check against measurements. Against 3 measured activation energies of hydrides' and HCl's sticking on Si(001) and Ge(001), with zero-point terms added and the lowest of our mechanisms for each, r²SCAN+rVV10 was off by 0.33 eV on average (98% of their mean size), and too low in each. On the same structures the error was 0.26 eV (77%) in HSE06-D3(BJ), 0.21 eV (62%) in rev-vdW-DF2, 0.19 eV (57%) in RPBE. An apparent activation energy of sticking is only a rough measure of the saddle's energy from the gas. RPBE has no dispersion term, so can put a state that dispersion binds, as it does a large adsorbed molecule, far too high. The methods' agreement is therefore also counted without it."}, {"for": ["Ge, at the two atoms of one dimer (bare Ge and bare Ge)", "Si, at the two atoms of one dimer (bare Si and bare Si)", "diamond, at the two atoms of one dimer (bare C and bare C)"], "about": "Plane-wave PAW DFT on slabs in the DFT code, with no zero-point terms. A learned potential proposed the structures, r²SCAN+rVV10 converged them, and any other method is a single point on those. This sort of step missed our check against measurements. Against 3 measured activation energies of hydrides' and HCl's sticking on Si(001) and Ge(001), with zero-point terms added and the lowest of our mechanisms for each, r²SCAN+rVV10 was off by 0.33 eV on average (98% of their mean size), and too low in each. On the same structures the error was 0.26 eV (77%) in HSE06-D3(BJ), 0.21 eV (62%) in rev-vdW-DF2, 0.19 eV (57%) in RPBE. An apparent activation energy of sticking is only a rough measure of the saddle's energy from the gas. RPBE has no dispersion term, so can put a state that dispersion binds, as it does a large adsorbed molecule, far too high. The methods' agreement is therefore also counted without it. A value “on a cluster” is a hybrid's on the slab, corrected to the named method on a cluster that is cut from it, and so isn't independent of that hybrid's."}], "members": [{"member": "3C-SiC, at the two atoms of one dimer (bare Si and bare Si)", "r²SCAN+rVV10": -3.26, "HSE06-D3(BJ)": -3.49, "rev-vdW-DF2": -2.95, "RPBE": -2.41}, {"member": "Ge, at the two atoms of one dimer (bare Ge and bare Ge)", "r²SCAN+rVV10": -1.73, "HSE06-D3(BJ)": -1.8, "rev-vdW-DF2": -1.35, "RPBE": -1.01, "ωB97M-V on a cluster": -1.79}, {"member": "Si, at the two atoms of one dimer (bare Si and bare Si)", "r²SCAN+rVV10": -2.5, "CCSD(T) on a cluster": -2.47, "HSE06-D3(BJ)": -2.55, "rev-vdW-DF2": -2.28, "RPBE": -1.91, "ωB97M-V on a cluster": -2.54}, {"member": "diamond, at the two atoms of one dimer (bare C and bare C)", "note": "Its own record lists a doubt.", "r²SCAN+rVV10": -3.21, "CCSD(T) on a cluster": -3.17, "HSE06-D3(BJ)": -3.39, "rev-vdW-DF2": -2.99, "RPBE": -2.24, "ωB97M-V on a cluster": -3.32}], "agreement": {"margin": 0.03, "all methods but RPBE and ωB97M-V on a cluster and CCSD(T) on a cluster": {"on_each_member's_sign": {"agree": 4, "disagree": 0}, "on_each_pair's_order": {"agree": 5, "disagree": 1}}, "all methods": {"on_each_member's_sign": {"agree": 4, "disagree": 0}, "on_each_pair's_order": {"agree": 5, "disagree": 1}}, "HSE06-D3(BJ) against r²SCAN+rVV10": {"on_each_member's_sign": {"agree": 4, "disagree": 0}, "on_each_pair's_order": {"agree": 6, "disagree": 0}, "mean_difference": -0.133, "mean_absolute_difference_as_percent_of_the_mean_size": 5.0, "mean_absolute_difference_in_changes_between_members_as_percent_of_their_mean_size": 12.3}, "rev-vdW-DF2 against r²SCAN+rVV10": {"on_each_member's_sign": {"agree": 4, "disagree": 0}, "on_each_pair's_order": {"agree": 5, "disagree": 1}, "mean_difference": 0.282, "mean_absolute_difference_as_percent_of_the_mean_size": 10.6, "mean_absolute_difference_in_changes_between_members_as_percent_of_their_mean_size": 10.8}, "RPBE against r²SCAN+rVV10": {"on_each_member's_sign": {"agree": 4, "disagree": 0}, "on_each_pair's_order": {"agree": 6, "disagree": 0}, "mean_difference": 0.782, "mean_absolute_difference_as_percent_of_the_mean_size": 29.3, "mean_absolute_difference_in_changes_between_members_as_percent_of_their_mean_size": 24.0}, "ωB97M-V on a cluster against r²SCAN+rVV10": {"on_each_member's_sign": {"agree": 3, "disagree": 0}, "on_each_pair's_order": {"agree": 3, "disagree": 0}, "mean_difference": -0.07, "mean_absolute_difference_as_percent_of_the_mean_size": 2.8, "mean_absolute_difference_in_changes_between_members_as_percent_of_their_mean_size": 4.7}, "CCSD(T) on a cluster against r²SCAN+rVV10": {"on_each_member's_sign": {"agree": 2, "disagree": 0}, "on_each_pair's_order": {"agree": 1, "disagree": 0}, "mean_difference": 0.035, "mean_absolute_difference_as_percent_of_the_mean_size": 1.2, "mean_absolute_difference_in_changes_between_members_as_percent_of_their_mean_size": 1.4}}}]}